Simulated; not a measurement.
{"formula": "Zr3WFe8", "space_group": "R3m", "property": "relaxed structure and formation energy", "method": {"name": "r²SCAN", "program": "dft", "known_error": "On magnetic metals in our tests, it missed measured formation enthalpies by 0.08 eV per atom and volumes by 2% on average. Its competing phases and elements may have used any of our builds. Put on one zero, their energies agreed within 0.13 meV per atom in nine of ten, but about one magnetic run in fifty ended in another state."}, "notes": ["A learned potential took the relaxation's first steps, and DFT finished it. No distortion of lower symmetry was looked for, except any that an order of spins or orbitals brings, so the crystal may be unstable against one.", "The values with spin–orbit coupling rest on a further run, with no atom moved and the spins started along c. All the others leave it out.", "The hull is built from a list of measured and predicted phases of these elements, in the same method. Most of those were relaxed by a learned potential and then loosely by DFT, which in a few left the potential's cell as it was.", "In our tests the cohesive energies of 22 transition metals missed by 0.4 eV per atom on average, and a compound carries its elements' errors in proportion.", "The states at the Fermi level are averaged over about 0.1 eV.", "A label such as Zr1 counts that element's sites, in the structure's order.", "The formation energy is relative to ω-Zr (lower in r²SCAN than its usual form), bcc W and ferromagnetic bcc Fe.", "Our list of phases has no other structure of this formula, so none was compared.", "r²SCAN puts the magnetic metals Cr, Fe and Co too low in energy beside many of their compounds, so one that has been made can seem unstable, most of all where that element is among its competing phases. In our tests, the formation energies of CoSb, Co₂P, Zr₂Co, HfCo₂, FeGe, FeSi and Cr₃Si lay about 0.1 to 0.2 eV per atom above measured ones, but those of Pt's alloys with Cr or Fe (CrPt₃, FePt, FePt₃ and Fe₃Pt) lay about as far below.", "r²SCAN can give a metal moments that are too large, or that the real one lacks, and can choose the wrong order."], "structure": {"cell": {"a": 4.957, "c": 24.326}, "sites": [["Zr", "3a", 0, 0, 0], ["Zr", "3a", 0, 0, 0.1275], ["Zr", "3a", 0, 0, 0.5065], ["W", "3a", 0, 0, 0.6288], ["Fe", "3a", 0, 0, 0.3147], ["Fe", "3a", 0, 0, 0.8156], ["Fe", "9b", 0.1671, 0.8329, 0.8997], ["Fe", "9b", 0.1675, 0.8325, 0.3975]], "relaxed_in": "r²SCAN", "before_relaxation": {"source": "a calculated one from the Alexandria database", "space_group": "R3m", "cell": {"a": 4.906, "c": 24.086}, "sites": [["Zr", "3a", 0, 0, 0], ["Zr", "3a", 0, 0, 0.1269], ["Zr", "3a", 0, 0, 0.5043], ["W", "3a", 0, 0, 0.6273], ["Fe", "3a", 0, 0, 0.314], ["Fe", "3a", 0, 0, 0.8147], ["Fe", "9b", 0.1665, 0.8335, 0.8996], ["Fe", "9b", 0.1676, 0.8324, 0.3962]]}}, "values": {"formation_energy_eV_per_atom": -0.07, "energy_above_hull_meV_per_atom": 84, "cohesive_energy_eV_per_atom": 5.27, "band_gap_eV": 0.0, "states_at_fermi_level_per_eV_per_atom": 0.6, "unenhanced_sommerfeld_coefficient_mJ_per_K2_per_mol_of_atoms": 1.42, "density_g_per_cm3": 8.7, "volume_Å3_per_atom": 14.38, "magnetic_order": "ferrimagnetic", "kind_of_order_is_decided_in_this_method": true, "net_moment_μB_per_formula_unit": 16.51, "formation_energy_with_spin_orbit_eV_per_atom": -0.069, "band_gap_with_spin_orbit_eV": 0.0, "states_at_fermi_level_with_spin_orbit_per_eV_per_atom": 0.65, "dimensions_of_bonding": 3, "is_polar": true, "nearest_neighbours_Å": {"Fe–Fe": 2.45, "Zr–Fe": 2.83, "W–Fe": 2.86}, "neighbours": {"Zr1": "12 Fe (3 at 2.83, 3 at 2.90 and 6 at 2.93 Å), 3 W at 3.01 Å and 1 Zr at 3.10 Å", "Zr2": "12 Fe (3 at 2.91, 6 at 2.92 and 3 at 2.94 Å) and 4 Zr (3 at 3.07 and 1 at 3.10 Å)", "Zr3": "12 Fe (6 at 2.87, 3 at 2.92 and 3 at 3.02 Å), 1 W at 2.97 Å and 3 Zr at 3.07 Å", "W": "12 Fe (3 at 2.86, 3 at 2.90 and 6 at 2.91 Å) and 4 Zr (1 at 2.97 and 3 at 3.01 Å)", "Fe1": "6 Fe (3 at 2.45 and 3 at 2.47 Å), 3 Zr at 2.90 Å and 3 W at 2.90 Å [icosahedron]", "Fe2": "6 Fe (3 at 2.50 and 3 at 2.51 Å) and 6 Zr (3 at 2.91 and 3 at 2.92 Å) [icosahedron]", "Fe3": "6 Fe at 2.45 to 2.50 Å, 4 Zr (1 at 2.83, 2 at 2.87 and 1 at 2.94 Å) and 2 W at 2.91 Å [icosahedron]", "Fe4": "6 Fe (3 at 2.47, 2 at 2.49 and 1 at 2.51 Å), 1 W at 2.86 Å and 5 Zr (2 at 2.92, 2 at 2.93 and 1 at 3.02 Å) [icosahedron]"}, "lowest_mixture_of_other_formulas": [{"formula": "ZrFe2", "space_group": "Fd-3m", "share_of_atoms": 0.583, "formation_energy_eV_per_atom": -0.199, "structure_is_from": "the Materials Project"}, {"formula": "ZrFe5", "space_group": "F-43m", "share_of_atoms": 0.333, "formation_energy_eV_per_atom": -0.113, "structure_is_by_analogy": true}, {"formula": "W", "share_of_atoms": 0.083}], "energy_above_that_mixture_meV_per_atom": 84}, "run_times": {"relaxation_and_ground_state": ["The learned potential PET-OMat, first guess at the structure, which DFT may not use (12 atoms): 17 s on 4 vCPUs (AMD EPYC).", "r²SCAN single point, 2 runs (12 atoms, spin-polarised): 36 s (64 k-points) and 99 s (256 k-points, light settings) on 4 vCPUs (AMD EPYC).", "r²SCAN relaxation, 4 runs (spin-polarised): from 20 s (12 atoms, 256 k-points, 6 steps) to 81 s (24 atoms, 128 k-points, 6 steps) on 16 vCPUs, summing to 2.7 min.", "r²SCAN single point, 9 runs (12 atoms, 256 k-points, light settings): from 19 s to 3.3 min (spin-polarised) on 4 vCPUs, summing to 9.7 min.", "r²SCAN single point, 14 runs (spin-polarised): from 14 s (12 atoms, 500 k-points) to 79 s (12 atoms, 256 k-points, light settings) on 16 vCPUs, summing to 7.2 min.", "r²SCAN single point with band energies (12 atoms, 512 k-points, bands at 150 k-points, spin-polarised): 59 s on 16 vCPUs (AMD EPYC).", "r²SCAN single point with density of states (12 atoms, 108 k-points, 864-point k-mesh for the density of states, spin-polarised): 13 s on 16 vCPUs (AMD EPYC).", "r²SCAN+SOC single point with density of states (12 atoms, 108 k-points, 864-point k-mesh for the density of states): 56 s on 16 vCPUs (AMD EPYC).", "Together these used 4.0 vCPU-hours."]}}